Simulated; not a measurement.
{"formula": "Ag2CuSbS4", "space_group": "I-42m", "property": "Mössbauer parameters", "of": {"nucleus": "121Sb"}, "method": {"name": "r²SCAN", "program": "dft", "known_error": "In our tests its isomer shifts missed 16 measured ones by 0.5 mm/s on average, and its quadrupole couplings missed 83 measured ones of various elements, three of them Sb's, by 10% in the median."}, "notes": ["The parameters are for atoms at rest. Velocities are for the γ ray of 37.13 keV. The coupling is eQVzz, for the ground level's tabulated quadrupole moment Q of −543 mb (Stone, IAEA, INDC(NDS)-0833, 2021).", "The isomer shift is against InSb, from the density at the nucleus by a straight line that is fitted to the measured shifts of 16 sites. In our tests that line put InSb itself at +0.47 mm/s, and not at zero. How well it ranks similar crystals hasn't been tested.", "Spin–orbit coupling is left out, which can move the gradients at and beside Sb. In our tests it moved some heavy elements' by next to nothing, and Bi's in Bi₂Se₃ by over half.", "The remaining notes are on the crystal's structure and ground state.", "r²SCAN puts Cu's and Ag's filled d levels too high, so such a compound's gap is typically 0.6 to 1.1 eV too narrow, and can close."], "values": {"sites": {"Sb": {"isomer_shift_mm_per_s": 0.37, "quadrupole_coupling_mm_per_s": -0.44, "Vzz_1e21_V_per_m2": 1.01, "asymmetry": 0, "Vzz_axis": "along c"}}}, "structure": {"cell": {"a": 5.452, "c": 12.05}, "sites": [["Ag", "4d", 0, 0.5, 0.25], ["Cu", "2a", 0, 0, 0], ["Sb", "2b", 0, 0, 0.5], ["S", "8i", 0.2422, 0.2422, 0.1125]], "relaxed_in": "r²SCAN", "starting_structure": "a calculated one from the Alexandria database"}, "ground_state": {"method": "r²SCAN", "program": "dft", "energy_above_hull_meV_per_atom": 33, "magnetic_order": "none"}, "notes_on_the_results": {"notes": ["By Löwdin's projections, Sb's valence shell holds 1.46 s and 2.44 p electrons, of which the p orbital along the axis of Vzz holds 0.81 electrons, and the two across it 0.81 each on average. These counts move charge from anions to cations, so they compare only between sites with like neighbours, and to about 0.03 electron. In our tests an imbalance of under 0.2 electron followed the gradient poorly. In a few test crystals an s electron was worth about −19 mm/s of shift, and a p electron +1."]}, "run_times": {"this_property": ["r²SCAN single point with electric field gradients (8 atoms, 2,304 k-points): 16 s on 16 vCPUs (AMD EPYC).", "r²SCAN single point with electric field gradients (8 atoms, 1,152 k-points): 31 s on 4 vCPUs (AMD EPYC).", "r²SCAN single point (8 atoms, 512 k-points): 24 s on 4 vCPUs (AMD EPYC).", "Together these used 7.9 vCPU-minutes."]}}